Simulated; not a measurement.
{"what": "The passage of one Ni atom through monolayer 1H-MoS₂ with a 21.8° tilt boundary of pentagons and heptagons, with S–S bonds.", "series": ["Metals through monolayer 1H-MoS₂ with a 21.8° tilt boundary of pentagons and heptagons, with S–S bonds (the metal changes)", "Ni through openings in monolayer 1H-MoS₂ (the opening changes)"], "method": "Plane-wave PAW DFT in our DFT code, with a smooth cutoff about 480 eV, Gaussian smearing of 0.01 eV, a dipole correction and a search for lower electronic states at each minimum and top. Structures, and every value that names no other method, are from r²SCAN+rVV10 on Γ alone, at its own lattice constant. The values of HSE06+rVV10, rev-vdW-DF2, RPBE are single points at those structures, and not their own minima or saddles. HSE06's rVV10 has our DFT code's own fitted damping. RPBE has no dispersion. Each value under energies includes the change that r²SCAN+rVV10 gave on a Γ-centred 3×3 k-mesh. The periodic cell is neutral, with one guest, and the sheet free-standing, with no substrate, metal film or field. Energies are static, with no zero-point or thermal terms, and with collinear spin and no spin–orbit coupling.", "search": "The learned potential PET-MAD-S 1.6 proposed the structures: it dropped the atom on up to ten spots of each face (or of one, where they're alike) and put it at 16 random places in the sheet, all within 2.6 Å of the defect's middle, and relaxed 4 ways through, of which 1 had its minima relaxed in DFT. The minima and tops given here were then relaxed in r²SCAN+rVV10, with every atom free and the cell fixed, the tops by a climbing elastic band. The atom was also dropped into the widest channel in r²SCAN+rVV10 itself. The path is the lowest over all those hops, which may be joined through copies by symmetry. Hops that looked far lower than the highest weren't climbed. No path was tried on which the atom stays behind in place of one of the sheet's, so a lower route may exist.", "lab_check": "The barriers are unchecked, as we found no measured one for a metal's passage through a known opening. Against related measurements, mostly on supported sheets or bulk crystals, r²SCAN+rVV10 missed two of our marks. Taking a top under the free atom's energy plus 0.3 eV as passable, it gave 4 of 5 reported outcomes (3 of them inferred with DFT's help), but not the only one that was blocked, Au at bilayer silica. For K on graphene it gave a binding 46% (0.46 eV) stronger, and a height just over 7% lower, than those on graphite, against marks of 25% and 7%. It met our marks on 6 bond lengths in graphene's holes (1.2% off on average; 4 are EXAFS fits of N-doped carbon powders) and on adatoms' sites and magnetism (5 of 6 right, but not Co's site).", "known_errors": "The search can miss a lower path or minimum. A second one, with other random starts and twice the effort, moved 5 of 58 random cases' barriers by over 0.1 eV: one down by 0.4 eV (53%), and four up by 8 to 14%. Another learned potential led DFT to a barrier over 0.1 eV lower in 2 of 27 (by 4 to 5%), and to such a deeper minimum in 1 of 28 (by 7% of its binding). Cells about twice as large moved 10 barriers by 0.05 eV on average (1.5% of their mean, but 45% of the smallest), and their binding energies by up to 7%, though the cases that depend most on the k-mesh weren't among them. In 4 cases VASP, on the same structures, differed by up to 0.02 eV in the barrier (at most 8%) and up to 0.13 eV in the binding energy (29% of that one).", "definitions": "A minimum counts if the guest has pulled none of the sheet's atoms from its place and lies within 3.4 Å of the defect's axis, or else only where no other was found. A landing is the lowest such one that an atom dropped from that side relaxed into, which can lie within the sheet, or at which the proposed paths stopped at over 2.1 Å from the middle on that side, if the way from there has the same top. A barrier is the path's top over that landing, so it leaves out the energy to get away again afterwards. The binding energy is the free atom's and the empty sheet's, less that of the deepest minimum that counts, which needn't lie on the path. A height is over the sheet's middle plane, as that lies about the atom. The solid metal is fcc Ni.", "empty_sheet": {"cell": "Mo40S80", "unstrained_lattice_constant_A": 3.172, "faces_are_alike": true, "widest_straight_channel_radius_to_the_nuclei_A": 2.02, "cell_moment_muB": {"r²SCAN+rVV10": 0.0, "HSE06+rVV10": 0.0, "rev-vdW-DF2": 0.0, "RPBE": 0.0}, "highest_filled_and_lowest_empty_level_from_the_upper_vacuum_eV": {"r²SCAN+rVV10": [-5.43, -5.31], "HSE06+rVV10": [-5.77, -5.17]}, "about": "The cell holds two opposed boundaries, 10.5 Å apart, and its sides were relaxed before the guest came. The second has the other element's like bonds, and the levels can be its."}, "free_atom_moment_muB": {"r²SCAN+rVV10": 2.0, "HSE06+rVV10": 2.0, "rev-vdW-DF2": 2.0, "RPBE": 2.0}, "outcome": "A trap lies on the path, out of which the atom has to climb about 1.0 eV in r²SCAN+rVV10, more than the barrier from above. In r²SCAN+rVV10 the opening holds the atom 2.5 eV more tightly than the perfect sheet does, so getting away costs more than passing.", "energies": {"barrier_from_above_eV": {"r²SCAN+rVV10": 0.48, "HSE06+rVV10": 0.36, "rev-vdW-DF2": 0.42, "RPBE": 0.48}, "binding_energy_eV": {"r²SCAN+rVV10": 5.74, "HSE06+rVV10": 5.08, "rev-vdW-DF2": 5.71, "RPBE": 4.64}, "top_over_the_free_atom_eV": {"r²SCAN+rVV10": -4.3, "HSE06+rVV10": -3.63, "rev-vdW-DF2": -4.45, "RPBE": -3.44}, "top_over_the_deepest_minimum_eV": {"r²SCAN+rVV10": 1.44, "HSE06+rVV10": 1.45, "rev-vdW-DF2": 1.27, "RPBE": 1.2}, "deepest_minimum_over_the_solid_metal_eV": {"r²SCAN+rVV10": -0.89}, "top_over_the_solid_metal_eV": {"r²SCAN+rVV10": 0.55}, "deepest_minimum_over_an_adatom_on_the_perfect_sheet_eV": {"r²SCAN+rVV10": -2.46, "HSE06+rVV10": -2.78, "rev-vdW-DF2": -2.29, "RPBE": -1.99}, "top_over_an_adatom_on_the_perfect_sheet_eV": {"r²SCAN+rVV10": -1.02, "HSE06+rVV10": -1.32, "rev-vdW-DF2": -1.02, "RPBE": -0.79}}, "agreement": {"barrier_from_above": "The 4 functionals span 0.12 eV (25% of r²SCAN+rVV10's value), and agree on the sign.", "binding_energy": "The 4 functionals span 1.10 eV (19% of r²SCAN+rVV10's value), and agree on the sign.", "top_over_the_free_atom": "The 4 functionals span 1.01 eV (23% of r²SCAN+rVV10's value), and agree on the sign."}, "landing_from_above": {"height_A": 1.07, "nearest_neighbours_A": {"S": [2.14, 2.14, 2.38, 2.38], "Mo": [2.58, 2.64, 2.64]}, "guest_hirshfeld_moment_muB": 0.36, "guest_bader_charge_e": 0.33, "sheet_bonds_opened": ["S–S from 2.07 to 2.59 Å"], "largest_move_of_a_sheet_atom_A": 0.28, "cell_moment_muB": {"r²SCAN+rVV10": 0.0, "HSE06+rVV10": 0.0, "rev-vdW-DF2": 2.0, "RPBE": 2.0}, "highest_filled_and_lowest_empty_level_from_the_upper_vacuum_eV": {"r²SCAN+rVV10": [-5.51, -5.45], "HSE06+rVV10": [-5.8, -5.43]}}, "deepest_minimum": {"height_A": 0.0, "nearest_neighbours_A": {"S": [2.15, 2.15, 2.15, 2.15], "Mo": [2.66, 2.66, 2.72, 2.72]}, "guest_hirshfeld_moment_muB": 0.0, "guest_bader_charge_e": 0.29, "sheet_bonds_opened": ["S–S from 2.07 to 2.74 Å", "S–S from 2.07 to 2.74 Å"], "largest_move_of_a_sheet_atom_A": 0.35, "cell_moment_muB": {"r²SCAN+rVV10": 2.0, "HSE06+rVV10": 0.0, "rev-vdW-DF2": 2.0, "RPBE": 2.0}, "about_the_moments": "On the finer k-mesh r²SCAN+rVV10 gives the cell 0.0 μB, so these moments, and the splitting of any levels, come partly from the coarser one.", "highest_filled_and_lowest_empty_level_from_the_upper_vacuum_eV": {"r²SCAN+rVV10": [-5.51, -5.42], "HSE06+rVV10": [-5.82, -5.37]}}, "top_of_the_path": {"height_A": 0.54, "nearest_neighbours_A": {"S": [2.14, 2.14], "Mo": [2.54, 2.57, 2.69]}, "guest_hirshfeld_moment_muB": 0.44, "guest_bader_charge_e": 0.34, "sheet_bonds_opened": ["S–S from 2.07 to 2.70 Å"], "largest_move_of_a_sheet_atom_A": 0.36, "cell_moment_muB": {"r²SCAN+rVV10": 0.0, "HSE06+rVV10": 0.0, "rev-vdW-DF2": 2.0, "RPBE": 2.0}, "highest_filled_and_lowest_empty_level_from_the_upper_vacuum_eV": {"r²SCAN+rVV10": [-5.51, -5.45], "HSE06+rVV10": [-5.82, -5.41]}, "energy_of_bending_the_sheet_alone_eV": 0.95}, "path": {"about": "From above to below, in r²SCAN+rVV10, without the finer mesh. Energies count from the landing from above, and the images' include the smearing's entropy.", "steps": [{"minimum_eV": 0.0, "height_A": 1.07, "nearest_neighbours_A": {"S": [2.14, 2.14, 2.38, 2.38], "Mo": [2.58, 2.64, 2.64]}}, {"hop": "climbed", "top_eV": 0.47, "images_height_A": [1.07, 0.54, 0.01, -0.22, -1.07], "images_eV": [0.0, 0.47, -0.85, -0.21, 0.0], "images_cell_moment_muB": [0.0, 0.0, 0.0, 0.0, 0.0], "its_dips_relaxed": [{"minimum_eV": -0.96, "height_A": -0.0, "nearest_neighbours_A": {"S": [2.15, 2.15, 2.15, 2.15], "Mo": [2.66, 2.66, 2.72, 2.72]}}]}, {"minimum_eV": 0.0, "height_A": -1.07, "nearest_neighbours_A": {"S": [2.14, 2.14, 2.38, 2.38], "Mo": [2.58, 2.64, 2.64]}}], "crosses_this_far_from_the_axis_A": 1.4}, "structures": {"about": "Cartesian positions in Å, from r²SCAN+rVV10, of the guest and of 24 of the sheet's atoms about its way.", "cell": [[16.932, 0.0, 0.0], [0.0, 20.971, 0.0], [0.0, 0.0, 17.0]], "empty": ["Mo -0.55 2.23 0.00", "S -1.19 3.98 1.54", "S -1.19 3.98 -1.54", "S -1.87 1.04 1.67", "S -1.87 1.04 -1.67", "S 1.22 1.80 1.53", "S 1.22 1.80 -1.53", "Mo 2.41 3.28 0.00", "Mo -0.55 -2.23 0.00", "S 1.22 -1.80 1.53", "S 1.22 -1.80 -1.53", "S -1.87 -1.04 1.67", "S -1.87 -1.04 -1.67", "S -1.19 -3.98 1.54", "S -1.19 -3.98 -1.54", "S -4.79 0.00 1.56", "S -4.79 0.00 -1.56", "Mo 2.41 -3.28 0.00", "Mo -3.67 1.41 0.00", "Mo 1.90 0.00 0.00", "S 3.68 0.00 1.56", "S 3.68 0.00 -1.56", "Mo -3.67 -1.41 0.00", "S -4.27 -3.06 -1.59"], "landing_from_above": ["Ni -0.29 0.00 1.17", "Mo -0.61 2.39 0.09", "S -1.20 4.16 1.58", "S -1.21 4.05 -1.55", "S -1.89 1.29 1.78", "S -1.83 1.06 -1.53", "S 1.22 1.77 1.62", "S 1.20 1.76 -1.41", "Mo 2.40 3.29 0.04", "Mo -0.61 -2.39 0.09", "S 1.22 -1.77 1.62", "S 1.20 -1.76 -1.41", "S -1.89 -1.29 1.78", "S -1.83 -1.06 -1.54", "S -1.20 -4.16 1.58", "S -1.21 -4.05 -1.55", "S -4.75 0.00 1.62", "S -4.75 0.00 -1.50", "Mo 2.40 -3.28 0.04", "Mo -3.66 1.43 0.07", "Mo 2.05 0.00 0.09", "S 3.77 0.00 1.66", "S 3.73 0.00 -1.55", "Mo -3.66 -1.43 0.07", "S -4.26 -3.05 -1.56"], "deepest_minimum": ["Ni -1.35 0.00 0.00", "Mo -0.57 2.55 0.00", "S -1.19 4.25 1.56", "S -1.19 4.25 -1.56", "S -1.80 1.37 1.59", "S -1.80 1.37 -1.59", "S 1.23 1.86 1.50", "S 1.23 1.86 -1.50", "Mo 2.42 3.35 0.00", "Mo -0.57 -2.55 0.00", "S 1.23 -1.86 1.51", "S 1.23 -1.86 -1.50", "S -1.80 -1.37 1.59", "S -1.80 -1.37 -1.59", "S -1.19 -4.25 1.56", "S -1.19 -4.25 -1.56", "S -4.63 0.00 1.56", "S -4.63 0.00 -1.56", "Mo 2.42 -3.35 0.00", "Mo -3.60 1.52 0.00", "Mo 1.92 0.00 0.00", "S 3.66 0.00 1.58", "S 3.66 0.00 -1.57", "Mo -3.60 -1.52 0.00", "S -4.30 -3.14 -1.58"], "top_of_the_path": ["Ni -0.62 -0.05 0.65", "Mo -0.57 2.46 0.11", "S -1.18 4.22 1.60", "S -1.19 4.09 -1.53", "S -1.82 1.31 1.78", "S -1.75 1.03 -1.39", "S 1.29 1.87 1.57", "S 1.23 1.85 -1.44", "Mo 2.44 3.35 0.03", "Mo -0.64 -2.52 0.06", "S 1.16 -1.75 1.54", "S 1.17 -1.77 -1.44", "S -1.89 -1.39 1.74", "S -1.82 -1.17 -1.49", "S -1.23 -4.25 1.57", "S -1.24 -4.15 -1.58", "S -4.74 -0.01 1.65", "S -4.71 0.00 -1.48", "Mo 2.38 -3.28 0.02", "Mo -3.63 1.43 0.11", "Mo 2.00 0.05 0.05", "S 3.72 0.02 1.63", "S 3.70 0.02 -1.56", "Mo -3.68 -1.47 0.09", "S -4.28 -3.08 -1.56"]}, "run_times": ["relaxation with r²SCAN+rVV10 in our DFT code (3 atoms): 6 s on 8 vCPUs (AMD EPYC).", "starting structures, relaxed by the learned potential PET-MAD-S 1.6 (120 atoms): 83 s on 4 vCPUs (AMD EPYC).", "relaxation with r²SCAN+rVV10 in our DFT code (120 atoms): 51 s on 16 vCPUs (AMD EPYC).", "r²SCAN+rVV10 relaxations in our DFT code, with searches for lower electronic states, 8 runs (120 to 121 atoms): 254 to 1,805 s each on 16 vCPUs (AMD EPYC).", "a search for resting places and paths, by the learned potential PET-MAD-S 1.6 (121 atoms): 870 s on 8 vCPUs (AMD EPYC).", "r²SCAN+rVV10 climbing elastic band in our DFT code, with a search for lower electronic states at its top, 2 runs (121 atoms): 2,744 to 7,788 s each on 16 vCPUs (AMD EPYC, Intel Xeon).", "single points in our DFT code, with searches for lower electronic states, by r²SCAN+rVV10, rev-vdW-DF2, RPBE, 4 runs (1 to 121 atoms): 107 to 2,447 s each on 16 vCPUs (AMD EPYC, Intel Xeon).", "HSE06+rVV10 single point in our DFT code, started from r²SCAN+rVV10's, with searches for lower electronic states, 5 runs (1 to 121 atoms): 30 to 179 s each on one H200.", "single points in our DFT code, with searches for lower electronic states, by r²SCAN+rVV10 (120 atoms): 626 s on 16 vCPUs (Intel Xeon).", "single points in our DFT code, with searches for lower electronic states, by r²SCAN+rVV10, rev-vdW-DF2, RPBE (120 atoms): 756 s on 32 vCPUs (AMD EPYC).", "r²SCAN+rVV10 relaxation of the solid metal in our DFT code (1 atoms): 8 s on 8 vCPUs (AMD EPYC)."]}